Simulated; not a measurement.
{"material": "amorphous Si₆₇B₁₉Al₁₄ oxide", "nominal_atomic_percent": {"Al": 4.94, "B": 6.7, "O": 64.73, "Si": 23.63}, "how_its_cells_were_made": "The learned potential PET-MAD-S 1.6 cooled 6 melts of about 102 atoms (starting temperature 4100 to 4500 K) at 110 to 120 K/ps, with its pressure corrected to DFT's, to 45% of their starting temperature, and then to 300 K in a few ps. VASP, in r²SCAN+rVV10 without spin, then relaxed each glass's atoms and volume at 0 K. Springs kept the hot anions from pairing. So fast a quench leaves more disorder than a real glass has, and the composition may really crystallise or unmix.", "cell": "Number 5 of 6. One cell's values scatter about the glass's.", "atoms_in_the_cell": {"Al": 5, "B": 7, "O": 66, "Si": 24}, "structure": {"method": "A learned potential's quench, last relaxed in r²SCAN+rVV10 by our DFT code.", "cubic_cell_side_angstrom": 11.482, "positions_angstrom": {"Al": [[7.37, 6.56, 10.54], [1.83, 2.51, 6.44], [1.12, 2.77, 8.99], [3.61, 0.82, 8.68], [2.57, 7.08, 7.2]], "B": [[2.25, 6.91, 4.55], [1.21, 6.7, 2.12], [1.13, 7.19, 11.29], [2.23, 5.19, 10.06], [5.36, 6.43, 6.68], [8.07, 10.78, 7.49], [9.26, 9.41, 2.44]], "O": [[8.8, 7.6, 7.59], [1.7, 7.4, 1.06], [7.22, 1.54, 9.67], [4.86, 10.52, 11.01], [6.37, 11.01, 2.45], [4.41, 8.05, 10.3], [0.58, 3.42, 7.42], [5.89, 1.95, 3.28], [3.17, 3.47, 5.89], [8.42, 8.06, 5.04], [9.53, 9.13, 10.11], [8.7, 6.01, 9.59], [1.99, 3.89, 9.92], [6.89, 4.15, 2.39], [10.5, 5.57, 7.69], [1.68, 7.04, 3.37], [7.26, 6.21, 0.72], [1.59, 5.73, 7.29], [8.9, 10.1, 6.64], [2.24, 1.74, 7.98], [6.04, 6.19, 9.5], [7.58, 10.15, 8.62], [9.25, 1.71, 11.43], [7.91, 10.96, 11.14], [6.17, 8.82, 3.84], [10.97, 3.51, 3.04], [1.33, 10.13, 6.66], [0.4, 1.61, 0.63], [4.67, 4.25, 3.8], [2.01, 4.13, 3.61], [0.32, 10.05, 9.01], [4.39, 7.02, 7.6], [11.19, 10.67, 11.42], [6.8, 2.98, 7.58], [7.15, 6.45, 3.44], [0.61, 11.15, 2.29], [5.17, 0.96, 7.97], [6.81, 1.55, 0.81], [4.35, 0.83, 1.42], [8.08, 5.17, 7.0], [9.23, 5.34, 2.23], [10.6, 3.88, 0.46], [3.17, 6.02, 5.0], [1.93, 7.84, 5.59], [6.93, 3.71, 5.04], [10.49, 8.83, 2.09], [2.3, 11.14, 0.31], [0.26, 5.77, 1.95], [3.72, 1.33, 10.34], [3.41, 5.71, 9.59], [8.05, 9.0, 2.01], [10.83, 8.35, 6.13], [9.57, 10.5, 3.27], [11.15, 2.31, 9.75], [7.7, 0.57, 7.24], [6.01, 7.24, 5.83], [5.5, 5.11, 6.77], [0.85, 2.23, 5.03], [0.57, 9.6, 4.21], [5.54, 8.74, 1.27], [2.96, 10.71, 8.68], [0.31, 8.12, 10.77], [0.08, 4.79, 5.29], [1.33, 6.03, 10.63], [6.94, 8.59, 10.58], [2.12, 8.27, 8.32]], "Si": [[6.66, 1.48, 8.14], [7.8, 1.11, 11.11], [9.23, 8.54, 6.36], [3.8, 0.24, 0.01], [6.52, 9.43, 2.38], [10.62, 4.61, 1.9], [0.72, 9.04, 5.67], [5.86, 0.99, 1.99], [8.05, 9.75, 10.09], [11.15, 10.08, 2.99], [0.8, 0.06, 0.74], [7.64, 5.57, 2.14], [10.71, 2.4, 11.28], [0.27, 4.94, 6.91], [9.0, 6.04, 8.02], [3.29, 4.38, 4.58], [6.95, 7.59, 4.54], [4.58, 6.74, 9.34], [0.57, 3.6, 4.23], [11.1, 9.48, 10.34], [6.86, 4.2, 6.58], [1.74, 9.82, 8.24], [6.11, 3.51, 3.64], [5.37, 9.01, 11.17]]}}, "density": {"method": "The volume that VASP's r²SCAN+rVV10 gave after the learned potential's quench.", "known_error": "It was 4% from the measured density (root mean square) in 45 oxide glasses and dense films.", "g_per_cm3": 2.13}, "thermal_conductivity": {"method": "Calculated by the harmonic theory of Allen and Feldman, in r²SCAN+rVV10 without spin, by our plane-wave PAW DFT code. That relaxed the cell's atoms again at its volume, to 0.003 eV/Å, and found its force constants by perturbation theory, at 500 eV and Γ. They were interpolated to 4×4×4 wavevectors, with the long-ranged forces of the Born charges. A mode's diffusivity sums its couplings to the others by the heat flux, and we gave that sum's delta function a Gaussian's standard deviation of 1.5 meV, which is four spacings of the lower half of the modes. The modes have Bose–Einstein statistics, and the structure is frozen at every temperature. Anharmonicity, the long free paths of sound waves, any electrons' heat and a film's interfaces are left out.", "known_error": "It usually reads low, and it failed its check on films. For about 55 bulk oxide glasses at room temperature, it gave a median 0.8 of the measured value, and 0.65 to 1.1 for eight in ten. About a quarter of those were measured as diffusivities, which we multiplied by our own heat capacities. For 19 oxide and nitride films the median was 0.8 too, but that range was 0.5 to 1.6, and it predicted the changes between one laboratory's films no better than assuming none. In–Zn and In–Ga–Zn oxides read 0.45 to 0.75, and no oxide of Hf or Zr could be checked. Other temperatures are nearly unchecked, and the cold values can be much lower still, as Si₃N₄'s was at 100 K.", "at_300_k_w_per_m_k": 0.858, "along_x_y_and_z_at_300_k_w_per_m_k": [0.913, 0.781, 0.881], "by_temperature_w_per_m_k": {"100 K": 0.427, "150 K": 0.59, "200 K": 0.707, "250 K": 0.793, "300 K": 0.858, "400 K": 0.948, "500 K": 1.01, "600 K": 1.04}}, "dielectric_response": {"method": "Perturbation theory in r²SCAN+rVV10 by our DFT code, on a shifted 2×2×2 mesh, with the ions' part from the harmonic modes at Γ. One soft mode can dominate that part in a cell.", "known_error": "These weren't themselves checked against measurements. In 356 oxide cells both constants were a median 2% above those of a method in VASP, whose static constant erred by about 25% against measured oxides. That one was 1.6 to 1.8 times too high for five of nine films with much La or Zr, and only 0.4 to 0.6 of the four highest measured constants, those of Nb₂O₅, SrTa₂O₆, LaLuO₃ and a bismuth borate.", "electronic_dielectric_constant": 2.13, "static_dielectric_constant": 3.9, "mean_born_charges_e": {"Al": 2.61, "B": 2.23, "O": -1.6, "Si": 3.21}}, "run_times": ["r²SCAN+rVV10 relaxation, perturbation theory with a field and Allen–Feldman sums in our DFT code (102 atoms): 445 s on 16 vCPUs (AMD EPYC)."]}